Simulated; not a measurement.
{"subject": "Segregation of Ru in place of W to the coincidence interface of tetragonal WSi2(110) with Si-terminated 3C-SiC(111)", "series": ["Guests in place of W at the coincidence interface of tetragonal WSi2(110) with Si-terminated 3C-SiC(111), in which the guest changes", "Ru in place of W at the interfaces of WSi2 (C11b), in which the other material or the faces that meet changes"], "method": "Plane-wave PAW r²SCAN, at a cutoff of 450 eV, with no spin–orbit coupling, zero-point energy or entropy. The periodic cell has 144 sites and one guest for every 0.71 nm² of the interface, 9.0 Å from its images. Its size is fixed, and its second interface, whose atoms are held, is 13.6 Å away across the WSi2. The learned potential PET-MAD proposed forms at the interface from 39 starts. r²SCAN relaxed 6 of those forms, mostly the likeliest to be lowest. The perfect crystal, in a cell of 81 sites, was searched likewise. Throughout, the perfect crystal included, the guest replaces one W atom. It may prefer another sort of site, which isn't compared here. A guest beside a vacancy wasn't tried, and a large one may lie lower there. Nor was it tried on the sites of the SiC or inside that, where it may lie lower. Relaxations ran to 0.015 eV/Å, looser than the program's default, on 6 k-points with a Gaussian smearing of 0.25 eV. Each energy is a single point on 35 k-points, at a smearing of 0.15 eV, with a search for lower electronic states, extrapolated to no smearing. In those the program solves a few k-points and interpolates to the rest, which isn't its default, and the search's trials take a coarser mesh. The other cells' meshes are about as dense. The other methods are such single points on r²SCAN's lowest structures, scaled to their own volume of WSi2: PBEsol (390 eV, lengths × 0.9988) and RPBE (390 eV, lengths × 1.011). Neighbours are an element's atoms up to 1.25 times as far as its nearest. A segregation energy is a form's energy less that of the guest's lowest form in the perfect crystal, so a negative one means that the interface binds it. The perfect crystal's lowest form was also relaxed in r²SCAN in a cell of 432 sites. That changes its lowest energy by -0.08 eV in r²SCAN, -0.04 eV in PBEsol and -0.03 eV in RPBE, and the segregation energies count from there. Whether the guest would dissolve or precipitate isn't tested.", "known_errors": "In our tests on 6 cases at interfaces, twice the area moved the lowest segregation energy by 0.04 eV on average (8% of the mean size, and at most 0.11 eV), and the change in the work of separation by 0.07 eV on average (8% of the mean size, and at most 0.18 eV). Harder searches on other potentials found a form over 0.05 eV lower, in the bulk or at the interface, in none of 20 random cases, and on the faces in 4 of 20. None of those tests had a compound wire or SiO2. In MoSi2 and WSi2 a defect's energy can converge slowly with the cell's size. So a weak binding's sign may differ at a lower coverage. ", "lab_check": "Too few measurements could be compared to pass or fail our segregation energies at interfaces. Against the only one, a loosely measured enthalpy at Al's interface with Al₂O₃, r²SCAN bound the guest too weakly, by 57% of the measured size.", "clean_interface": {"method": "r²SCAN", "surface_cells_of_wire_and_partner": [4, 9], "angle_between_their_shortest_lattice_vectors_deg": 0.2, "wire_strain_percent": 0, "partner_principal_strains_percent": [-1.7, -2.5], "wire_thickness_A": 13.6, "partner_thickness_A": 10.5, "wire_atoms_in_a_full_layer": 12, "wire_atoms_added_at_the_interface": 0, "wires_outer_layers": [{"atoms": 12, "spacing_from_the_partners_first_layer_A": 2.44}], "pairs_across_the_interface": {"Si-C": {"shortest_A": 3.12}, "Si-Si": {"shortest_A": 2.34, "within_2.66_A": {"pairs_per_nm2": 2.8, "mean_A": 2.35}}, "W-C": {"shortest_A": 3.35}, "W-Si": {"shortest_A": 2.52, "within_3.28_A": {"pairs_per_nm2": 9.9, "mean_A": 2.79}}}, "work_of_separation_J_m2": 3.45, "work_of_parting_one_layer_within_the_wire_J_m2": 3.96, "found_by": "learned potentials' searches over translations and the number of the wire's formula units, with the lowest forms relaxed in r²SCAN. The orientation and termination were chosen, and the interface was kept sharp."}, "in_the_perfect_crystal": [{"form": "in place of W", "r²SCAN": {"site_without_the_guest": {"neighbours": "10 Si at a mean 2.61 Å and 4 W at a mean 3.21 Å", "Voronoi_volume_A3": 13.4}, "guest_to_neighbours_A": {"Si": [2.62, 2.62, 2.62, 2.62, 2.62, 2.62, 2.62, 2.62, 2.62, 2.62], "W": [3.2, 3.2, 3.2, 3.2]}, "guest_Voronoi_volume_A3": 13.5, "largest_move_of_the_host_A": 0.01, "guest_Bader_charge_e": -0.66, "guest_Hirshfeld_moment_muB": 0.0}, "PBEsol": {"guest_Hirshfeld_moment_muB": 0.0}, "RPBE": {"guest_Hirshfeld_moment_muB": 0.0}}], "at_the_interface": [{"form": "in place of W, 1.4 Å from the plane (the tightest site)", "such_places_per_nm2": 1.41, "r²SCAN": {"site_without_the_guest": {"neighbours": "9 Si at a mean 2.57 Å and 2 W at a mean 3.11 Å", "Voronoi_volume_A3": 13.3}, "guest_to_neighbours_A": {"Si": [2.46, 2.47, 2.49, 2.6, 2.6, 2.6, 2.64, 2.64, 2.64], "W": [3.07, 3.08]}, "guest_Voronoi_volume_A3": 13.4, "largest_move_of_the_host_A": 0.05, "guest_Bader_charge_e": -0.91, "guest_Hirshfeld_moment_muB": 0.0, "segregation_energy_eV": -2.21}, "PBEsol": {"guest_Hirshfeld_moment_muB": 0.0}, "RPBE": {"guest_Hirshfeld_moment_muB": 0.0}}, {"form": "in place of W, 1.2 Å from the plane (the roomiest site)", "such_places_per_nm2": 2.82, "r²SCAN": {"site_without_the_guest": {"neighbours": "10 Si at a mean 2.65 Å, 2 W at a mean 3.21 Å and 3 C at a mean 3.72 Å", "Voronoi_volume_A3": 14.1}, "guest_to_neighbours_A": {"Si": [2.53, 2.54, 2.6, 2.62, 2.63, 2.64, 2.64, 2.64, 2.88, 2.9], "W": [3.15, 3.17], "C": [3.39, 3.9, 3.93]}, "guest_Voronoi_volume_A3": 14.2, "largest_move_of_the_host_A": 0.05, "guest_Bader_charge_e": -0.75, "guest_Hirshfeld_moment_muB": 0.0, "segregation_energy_eV": -1.69}}, {"form": "in place of W, 1.3 Å from the plane", "such_places_per_nm2": 1.41, "r²SCAN": {"site_without_the_guest": {"neighbours": "10 Si at a mean 2.65 Å, 2 W at a mean 3.21 Å and 3 C at a mean 3.72 Å", "Voronoi_volume_A3": 14.0}, "guest_to_neighbours_A": {"Si": [2.48, 2.5, 2.58, 2.61, 2.63, 2.63, 2.64, 2.64, 2.94, 2.95], "W": [3.14, 3.14], "C": [3.4, 3.93, 3.94]}, "guest_Voronoi_volume_A3": 14.1, "largest_move_of_the_host_A": 0.04, "guest_Bader_charge_e": -0.79, "guest_Hirshfeld_moment_muB": 0.0, "segregation_energy_eV": -1.63}}, {"form": "in place of W, 3.5 Å from the plane", "such_places_per_nm2": 2.82, "r²SCAN": {"site_without_the_guest": {"neighbours": "10 Si at a mean 2.61 Å and 4 W at a mean 3.17 Å", "Voronoi_volume_A3": 13.3}, "guest_to_neighbours_A": {"Si": [2.56, 2.56, 2.62, 2.62, 2.62, 2.62, 2.65, 2.66, 2.68, 2.68], "W": [3.08, 3.14, 3.15, 3.19]}, "guest_Voronoi_volume_A3": 13.5, "largest_move_of_the_host_A": 0.05, "guest_Bader_charge_e": -0.67, "guest_Hirshfeld_moment_muB": 0.0, "segregation_energy_eV": -1.06}}, {"form": "in place of W, 3.5 Å from the plane", "such_places_per_nm2": 1.41, "r²SCAN": {"site_without_the_guest": {"neighbours": "10 Si at a mean 2.63 Å and 4 W at a mean 3.21 Å", "Voronoi_volume_A3": 13.6}, "guest_to_neighbours_A": {"Si": [2.53, 2.55, 2.58, 2.62, 2.62, 2.62, 2.63, 2.63, 2.65, 3.04], "W": [3.13, 3.13, 3.23, 3.23]}, "guest_Voronoi_volume_A3": 13.7, "largest_move_of_the_host_A": 0.11, "guest_Bader_charge_e": -0.66, "guest_Hirshfeld_moment_muB": 0.0, "segregation_energy_eV": -1.02}}, {"form": "in place of W, 3.5 Å from the plane", "such_places_per_nm2": 1.41, "r²SCAN": {"site_without_the_guest": {"neighbours": "10 Si at a mean 2.62 Å and 4 W at a mean 3.21 Å", "Voronoi_volume_A3": 13.6}, "guest_to_neighbours_A": {"Si": [2.54, 2.54, 2.59, 2.62, 2.62, 2.62, 2.63, 2.63, 2.71, 2.93], "W": [3.14, 3.14, 3.21, 3.21]}, "guest_Voronoi_volume_A3": 13.7, "largest_move_of_the_host_A": 0.06, "guest_Bader_charge_e": -0.66, "guest_Hirshfeld_moment_muB": 0.0, "segregation_energy_eV": -1.02}}], "lowest_form": {"segregation_energy_eV": {"r²SCAN": -2.21, "PBEsol": -2.01, "RPBE": -1.89}, "agreement": "The methods agree on the sign. In r²SCAN, PBEsol and RPBE the interface binds the guest. They span 0.32 eV, or 14% of the largest."}, "cohesion": {"method": "The cell is parted between its two materials by 13 Å of vacuum, with a dipole correction, and relaxed. The change in the work of separation is the guest's energy on the faces less that in its lowest form at the interface (Rice and Wang's measure), so a positive one strengthens it and a negative one embrittles it. This is ideal brittle parting, with no plasticity, and it matters only as far as the guest gathers there. r²SCAN relaxed 4 of the potential's forms on the faces. The two materials stay joined at the cell's second interface.", "lab_check": "This sort missed its lab check, of the sign of a guest's effect on adhesion. With the guest in the lowest form that counted on either face, r²SCAN (in some cases r²SCAN+rVV10) had the right sign in 12 of 13 cases where it lowers a measured adhesion, and in 6 of 11 where it raises one (3 of 11 before we found values on oxides' faces unsound, and stopped counting them). With the guest kept on the wire's face those were 9 of 13 and 9 of 11. Most of the measurements are loose, and a bare face can be far more reactive than a real one.", "doubts": ["Some of these results are doubtful; see the notes after them."], "with_the_guest_on_the_face_of_the_wire": {"form": "in place of W, 0.3 Å beneath the outermost plane of the face of WSi2, though open to the vacuum", "r²SCAN": {"site_without_the_guest": {"neighbours": "8 Si at a mean 2.59 Å and 2 W at a mean 3.15 Å"}, "guest_to_neighbours_A": {"Si": [2.38, 2.39, 2.58, 2.58, 2.58, 2.58, 2.65, 2.65], "W": [3.05, 3.05]}, "largest_move_of_the_host_A": 0.04, "guest_Bader_charge_e": -0.97, "guest_Hirshfeld_moment_muB": 0.0, "change_in_work_function_eV": 0.18, "segregation_energy_eV": -2.23}, "PBEsol": {"guest_Hirshfeld_moment_muB": 0.0}, "RPBE": {"guest_Hirshfeld_moment_muB": 0.0}, "change_in_work_of_separation_eV_per_guest": {"r²SCAN": -0.02, "PBEsol": -0.11, "RPBE": -0.15}, "at_this_coverage": {"r²SCAN": {"J_m2": 0.0, "percent_of_the_clean_work": -0.1}}, "agreement": "In PBEsol and RPBE it lowers the work of separation of the interface. In r²SCAN the value is within 0.05 eV of zero. They span 0.13 eV, or 87% of the largest."}, "with_the_guest_on_the_face_of_the_other_material": {"form": "1.5 Å beyond the outermost plane of the face of SiC, with one W site left empty on the other face", "r²SCAN": {"site_without_the_guest": {"neighbours": "8 Si at a mean 2.59 Å and 2 W at a mean 3.15 Å"}, "guest_to_neighbours_A": {"Si": [2.3, 2.3, 2.31], "C": [2.32]}, "largest_move_of_the_host_A": 0.23, "guest_Bader_charge_e": -0.95, "guest_Hirshfeld_moment_muB": 0.59, "change_in_work_function_eV": -0.65, "segregation_energy_eV": 0.77}, "PBEsol": {"guest_Hirshfeld_moment_muB": 0.68}, "RPBE": {"guest_Hirshfeld_moment_muB": 0.5}, "change_in_work_of_separation_eV_per_guest": {"r²SCAN": 2.98, "PBEsol": 2.92, "RPBE": 2.38}, "at_this_coverage": {"r²SCAN": {"J_m2": 0.67, "percent_of_the_clean_work": 19.5}}, "agreement": "The methods agree on the sign. In r²SCAN, PBEsol and RPBE it raises the work of this parting, which isn't the easiest. They span 0.60 eV, or 20% of the largest."}, "notes_on_the_results": {"doubts": ["In r²SCAN, PBEsol and RPBE, on the faces, the cell without the guest is magnetic, and the guest can change its moments."]}}, "structure": {"about": "The lowest form at the interface, relaxed in r²SCAN, in Å, from the guest outwards. The interface is normal to z.", "cell": [[9.029, 0.0, 0.0], [4.459, 7.851, 0.0], [-0.456, -0.265, 24.148]], "atoms": "Ru 0.00 0.00 0.00; Si 1.13 0.66 -2.09; Si -1.13 -0.66 -2.10; Si 0.01 0.00 2.49; Si -2.24 1.30 0.17; Si 0.02 -2.59 0.17; Si 2.24 1.31 0.19; Si -2.27 -1.32 0.19; Si -0.01 2.64 0.15; Si 2.29 -1.32 0.15; W -1.14 1.96 -2.08; W 1.14 -1.95 -2.08; C -1.51 -0.88 3.17; C 0.00 1.77 3.19; C 1.54 -0.87 3.19; Si -3.40 0.65 -2.03; Si -1.11 -3.28 -2.03; Si 1.12 3.28 -2.04; Si 3.40 -0.65 -2.04; Si -1.56 2.67 2.63; Si 1.55 -2.67 2.63; Si -3.10 0.00 2.63; Si -1.53 -2.70 2.63; Si 1.56 2.70 2.65; Si 3.12 0.02 2.65; W 0.00 0.00 -4.34; W 3.37 1.96 -2.05; W -3.37 -1.96 -2.06; W 4.51 0.01 0.19; W 2.24 3.92 0.19; C -3.02 1.73 3.32; C 0.02 -3.48 3.32; C 3.01 1.75 3.35; Si 2.26 1.31 -4.32; Si -2.26 -1.32 -4.33; Si -2.26 1.32 -4.33; Si 0.03 -2.62 -4.33; Si -0.03 2.62 -4.33; Si 2.26 -1.32 -4.33; Si -4.49 -2.61 0.50; Si 4.50 2.62 0.40; Si -1.50 -0.88 5.12; Si 0.00 1.75 5.14; Si 1.53 -0.87 5.14; C -4.50 -0.88 3.45; C -2.99 -3.48 3.45; Si 4.50 2.62 2.73; Si -4.49 -2.62 2.82; C -1.50 0.86 5.79; C 0.01 -1.73 5.79; C 1.49 0.87 5.83; W 2.23 3.93 -4.32; W 4.52 0.00 -4.32; Si -3.02 1.74 5.21; Si 0.02 -3.49 5.21; Si 3.00 1.75 5.23; Si 1.11 0.64 -6.61; Si -1.12 -0.65 -6.61; Si 4.49 2.61 -4.31; Si -4.49 -2.61 -4.32; C -2.97 -1.73 5.87; Si -5.62 -3.27 -2.00; Si 5.63 3.28 -2.00; C -0.02 3.47 5.87; C 3.01 -1.74 5.87; W -1.14 1.96 -6.59; W 1.14 -1.96 -6.59; Si -4.50 -0.87 5.29; Si -2.98 -3.49 5.29; Si -3.40 0.65 -6.60; Si -1.11 -3.27 -6.60; Si 1.11 3.28 -6.61; Si 3.40 -0.65 -6.61; C 2.99 3.48 5.89; C 4.50 0.88 5.89; W 3.37 1.96 -6.57; W -3.37 -1.96 -6.59; C -6.00 -3.49 3.41; W 6.74 3.92 0.17; Si -1.51 0.86 7.69; Si 0.01 -1.74 7.69; Si 1.50 0.87 7.75; C -0.01 0.00 8.35; Si -2.98 -1.74 7.74; Si -0.02 3.48 7.75; Si 3.02 -1.74 7.75; Si -6.00 -3.49 5.27; W 0.00 0.00 -8.84; C -1.53 2.60 8.32; C 1.50 -2.62 8.32; C -3.02 0.01 8.37; C -1.48 -2.63 8.36; W 6.75 3.93 -4.32; C 1.47 2.61 8.44; C 3.00 -0.02 8.44; Si 2.99 3.47 7.78; Si 4.49 0.88 7.78; C 5.98 3.48 5.86; Si 2.25 1.31 -8.82; Si -5.62 -3.27 -6.59; Si -0.05 2.62 -8.89; Si 2.26 -1.34 -8.89; Si -2.25 1.30 -8.91; Si 0.02 -2.60 -8.91; Si 5.64 3.28 -6.60; Si -2.26 -1.32 -8.94; C -4.48 -2.61 8.36; W 2.23 3.92 -8.83; W 4.51 0.00 -8.83; C 4.50 2.62 8.45; Si -0.02 -0.01 10.24; Si 4.50 2.62 -8.82; Si -4.48 -2.61 -8.94; Si 5.98 3.48 7.73; Si -1.53 2.61 10.19; Si 1.51 -2.62 10.19; Si -3.00 0.01 10.24; Si -1.47 -2.62 10.24; Si 1.48 2.60 10.37; Si 2.99 0.00 10.37; C -1.52 -0.89 10.80; C -0.09 1.72 10.93; C 1.45 -0.93 10.93; Si 1.13 0.66 -11.08; W -1.15 1.98 -11.15; W 1.15 -1.98 -11.15; C -2.97 1.74 10.94; C 0.05 -3.45 10.94; C 2.98 1.73 10.95; Si -4.47 -2.60 10.25; Si -1.11 -0.65 -11.46; Si 4.49 2.61 10.36; Si 1.09 3.25 -11.09; Si 3.36 -0.66 -11.09; W 3.38 1.97 -10.97; Si -3.43 0.66 -11.19; Si -1.12 -3.31 -11.19; W -3.37 -1.96 -11.11; W 6.75 3.93 -8.82; C -4.47 -0.88 10.99; C -2.98 -3.45 10.99; C -5.99 -3.49 10.74; Si 5.65 3.29 -11.04; Si -5.60 -3.26 -11.54"}, "run_times": ["relaxations with the learned potential PET-MAD, which propose the guest's sites, 3 runs (81 to 144 atoms): 74 to 264 s each on 16 vCPUs (AMD EPYC).", "r²SCAN relaxation, 18 runs (81 to 144 atoms): 44 to 2,274 s each on 8 vCPUs (AMD EPYC, AMD EPYC 9755, Intel Xeon, Intel Xeon 6975P-C, Intel Xeon Platinum 8488C).", "r²SCAN single point, with a search for lower electronic states, in the DFT code, 4 runs (81 atoms): 234 to 1,180 s each on 8 vCPUs (AMD EPYC, Intel Xeon).", "PBEsol stresses of the perfect crystal, for its lattice, in the DFT code (3 atoms): 22 s on 16 vCPUs (AMD EPYC).", "PBEsol single point, with a search for lower electronic states, in the DFT code, 4 runs (81 atoms): 102 to 161 s each on 8 vCPUs (AMD EPYC, AMD EPYC 9755, Intel Xeon).", "RPBE stresses of the perfect crystal, for its lattice, in the DFT code (3 atoms): 25 s on 16 vCPUs (AMD EPYC).", "RPBE single point, with a search for lower electronic states, in the DFT code, 4 runs (81 atoms): 133 to 335 s each on 8 vCPUs (AMD EPYC, AMD EPYC 9755, Intel Xeon Platinum 8259CL).", "r²SCAN single point, with a search for lower electronic states, in the DFT code (144 atoms): 863 s on 16 vCPUs (Intel Xeon).", "r²SCAN single point, with a search for lower electronic states, in the DFT code, 11 runs (144 to 432 atoms): 28 to 113 s each on one H100.", "PBEsol single point, with a search for lower electronic states, in the DFT code, 5 runs (144 to 432 atoms): 25 to 66 s each on one H100.", "PBEsol single point, with a search for lower electronic states, in the DFT code, 2 runs (144 atoms): 262 to 587 s each on 16 vCPUs (Intel Xeon).", "RPBE single point, with a search for lower electronic states, in the DFT code, 5 runs (144 to 432 atoms): 18 to 61 s each on one H100.", "RPBE single point, with a search for lower electronic states, in the DFT code, 2 runs (144 atoms): 203 to 920 s each on 16 vCPUs (AMD EPYC, AMD EPYC 9755).", "r²SCAN single point, with a search for lower electronic states, in the DFT code, in which at least one calculation stopped for want of memory: 202 s on 16 vCPUs (AMD EPYC).", "r²SCAN single point, with a search for lower electronic states, in the DFT code (144 atoms): 2,082 s on 32 vCPUs (Intel Xeon).", "r²SCAN relaxation (432 atoms): 25 s on one H100."]}